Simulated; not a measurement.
{"formula": "Ca2RhPt3Sb4", "space_group": "P-4m2", "property": "orbital make-up of the electronic states", "method": {"name": "r²SCAN, with Löwdin's projections of the states", "program": "our DFT code", "known_error": "In our tests on 61 crystals, our DFT code and VASP agreed within 0.05 eV on a centre and 1 point on a share nine times in ten, but another choice of orbitals often changes a share by 10 to 60% of itself, and typically moves a centre by 0.1 eV, or by 0.3 for an early metal's d and 0.7 for a metal's p."}, "notes": ["Our DFT code projects the states on free atoms' orbitals, made orthogonal by Löwdin's method, and our own script averages over energy, so counts and shares are approximate.", "A shell's centre is the mean energy of the middle 80% of its filled states, over all its element's atoms, and its marks are the means around their 10% and 90% points. Its count includes its share of the bonds, so a formally empty shell has one too.", "Energies are from the Fermi level, and states are counted down to −12 eV, or −17 for Sb 5s and Sb 5p. A shell may have gaps between its marks, so its centre is a mean and needn't be a level. Weight in a distant band can pull a mark far out, and the centre too.", "Densities of states are of both spins, and are converged to about 5%, except beside narrow peaks and in dips. Those at the Fermi level are averaged over about 0.1 eV, so beside a steep edge they take in its tail.", "The rest of the states lies in shells that aren't named, such as most elements' outer s, or in no orbital, as between the atoms. Most metals' empty p shells aren't projected on, so their neighbours' counts and shares take in part of that weight.", "The empty d shell of Ca is projected on for the shares, and not for the counts.", "The d shell of Ca is wide enough to take in part of the neighbours' states, so its weight at the Fermi level can be too high.", "These states are calculated without spin–orbit coupling, which would split Pt 5d and Sb 5p."], "values": {"filled_shells": {"Rh 4d": {"electrons_per_atom": 8.6, "centre_eV": -2.31, "lower_mark_eV": -4.3, "upper_mark_eV": -0.6}, "Pt 5d": {"electrons_per_atom": 9.2, "centre_eV": -3.79, "lower_mark_eV": -5.5, "upper_mark_eV": -1.8}, "Sb 5s": {"electrons_per_atom": 1.7, "centre_eV": -10.07, "lower_mark_eV": -11.9, "upper_mark_eV": -3.2}, "Sb 5p": {"electrons_per_atom": 3.6, "centre_eV": -4.05, "lower_mark_eV": -6.6, "upper_mark_eV": -0.8}}, "states_at_the_fermi_level_per_eV_per_atom": 0.58, "mean_states_per_eV_per_atom_in_ranges_from_the_fermi_level": {"−1.5 to 0 eV": 0.52, "−0.3 to 0 eV": 0.61, "0 to 0.3 eV": 0.49, "0 to 1.5 eV": 0.37}, "shares_at_the_fermi_level_percent": {"Sb 5p": 33, "Rh 4d": 20, "Pt 5d": 19, "Ca 3d": 12, "Sb 5s": 6, "the rest": 10}, "states_at_the_fermi_level_per_eV_per_atom_of_its_element": {"Ca 3d": 0.35, "Rh 4d": 1.14, "Pt 5d": 0.37, "Sb 5s": 0.085, "Sb 5p": 0.47}}, "structure": {"cell": {"a": 4.57, "c": 10.719}, "sites": [["Ca", "2g", 0, 0.5, 0.2351], ["Rh", "1a", 0, 0, 0], ["Pt", "1b", 0.5, 0.5, 0], ["Pt", "2g", 0, 0.5, 0.6328], ["Sb", "1c", 0.5, 0.5, 0.5], ["Sb", "1d", 0, 0, 0.5], ["Sb", "2g", 0, 0.5, 0.8741]], "relaxed_in": "r²SCAN", "starting_structure": "a calculated one from the Alexandria database"}, "ground_state": {"method": "r²SCAN", "program": "our DFT code", "energy_above_hull_meV_per_atom": 105, "magnetic_order": "none"}, "notes_on_the_results": {"notes": ["Within 1.5 eV of the Fermi level the density of states, per eV and atom and averaged over about 0.1 eV, is highest (0.67) at −0.35 eV. Within 1.5 eV of the Fermi level it is lowest (0.30) at +0.50 eV."]}, "run_times": {"this_property": ["Our DFT code, r²SCAN single point with density of states, 2 runs (10 atoms, 256 k-points, 1,350-point k-mesh for the density of states): 54 to 65 s each on 16 vCPUs (Intel Xeon).", "Of these, the runs added for the analysis of the shells (methods run: r²SCAN) used 14 vCPU-minutes.", "Of these, the runs added for the analysis of the Fermi level (methods run: r²SCAN) used 17 vCPU-minutes.", "A calculation may also rest on runs that weren't added for it."]}}